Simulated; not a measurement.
{"material": "amorphous Si₇₀P₁₆Ca₁₄ oxide", "nominal_atomic_percent": {"Ca": 4.76, "O": 65.99, "P": 5.44, "Si": 23.81}, "how_its_cells_were_made": "The learned potential PET-MAD-S 1.6 cooled 6 melts of about 100 atoms (starting temperature 4200 to 4500 K) at 92 to 98 K/ps, with its pressure corrected to DFT's, to 45% of their starting temperature, and then to 300 K in a few ps. VASP, in r²SCAN+rVV10 without spin, then relaxed each glass's atoms and volume at 0 K. Springs kept the hot anions from pairing. So fast a quench leaves more disorder than a real glass has, and the composition may really crystallise or unmix.", "cell": "Number 4 of 6. One cell's values scatter about the glass's.", "atoms_in_the_cell": {"Ca": 5, "O": 66, "P": 6, "Si": 23}, "structure": {"method": "A learned potential's quench, last relaxed in r²SCAN+rVV10 by our DFT code.", "cubic_cell_side_angstrom": 11.758, "positions_angstrom": {"Ca": [[4.92, 4.01, 11.7], [7.13, 8.03, 4.86], [7.68, 4.06, 2.47], [3.85, 3.52, 8.48], [6.16, 2.56, 5.92]], "O": [[3.88, 5.89, 7.47], [1.33, 8.39, 1.34], [8.17, 9.48, 0.99], [3.04, 8.26, 6.74], [9.49, 5.21, 11.31], [6.84, 7.75, 11.19], [2.32, 9.98, 8.58], [3.94, 2.36, 10.43], [4.08, 5.22, 10.0], [7.28, 9.03, 8.91], [6.99, 4.55, 10.35], [3.58, 7.83, 9.29], [10.15, 0.45, 6.78], [6.02, 5.47, 1.3], [11.51, 4.2, 6.42], [4.45, 6.7, 2.84], [8.41, 6.63, 9.38], [6.42, 7.87, 2.06], [0.94, 9.88, 10.83], [0.0, 1.48, 2.16], [9.39, 2.89, 5.68], [9.39, 6.13, 2.01], [3.96, 2.61, 6.37], [0.1, 11.25, 8.63], [10.17, 0.88, 4.17], [8.79, 3.91, 8.99], [9.96, 1.01, 9.35], [8.91, 1.19, 11.75], [6.24, 3.22, 8.05], [9.9, 5.31, 4.52], [6.78, 5.97, 3.6], [10.9, 9.74, 1.1], [7.87, 0.87, 5.67], [7.05, 2.83, 0.67], [2.15, 0.41, 9.92], [9.32, 2.71, 2.45], [2.58, 0.42, 5.94], [5.3, 7.24, 5.68], [3.33, 1.96, 4.03], [4.88, 9.7, 7.91], [9.75, 7.81, 11.59], [7.21, 1.9, 10.11], [2.85, 6.42, 4.98], [7.02, 11.24, 7.54], [7.19, 10.21, 5.25], [0.1, 2.07, 7.74], [3.56, 4.35, 3.69], [5.53, 0.38, 5.72], [5.9, 6.8, 8.87], [2.02, 6.07, 2.41], [9.14, 7.81, 4.13], [1.7, 3.93, 8.0], [5.59, 9.8, 0.51], [5.68, 3.04, 3.77], [1.33, 11.09, 1.35], [6.6, 0.42, 0.3], [1.97, 1.68, 0.39], [4.0, 0.02, 11.69], [11.41, 0.58, 11.5], [11.38, 3.21, 3.99], [11.52, 7.07, 3.19], [4.14, 2.84, 1.77], [9.56, 10.53, 10.8], [1.57, 2.71, 5.75], [5.87, 11.02, 9.91], [11.69, 6.24, 0.73]], "P": [[6.81, 11.44, 5.97], [5.93, 6.42, 2.45], [0.83, 3.25, 7.03], [4.25, 3.02, 3.24], [2.93, 1.79, 5.6], [7.44, 1.64, 11.63]], "Si": [[5.45, 11.18, 11.46], [9.46, 1.23, 5.55], [8.51, 5.16, 10.03], [3.18, 5.91, 3.51], [7.09, 7.57, 9.58], [10.6, 2.07, 3.09], [9.99, 0.34, 10.82], [7.25, 3.32, 9.24], [3.85, 6.96, 6.17], [0.77, 6.97, 1.93], [9.6, 9.38, 0.23], [0.73, 9.74, 0.69], [4.32, 6.41, 8.99], [10.53, 3.96, 5.11], [10.99, 0.73, 8.12], [3.05, 1.19, 11.04], [10.09, 6.36, 0.54], [9.97, 6.66, 3.52], [6.24, 10.23, 8.56], [6.77, 8.73, 0.71], [3.44, 8.97, 8.12], [1.38, 10.81, 9.54], [0.75, 0.8, 0.94]]}}, "density": {"method": "The volume that VASP's r²SCAN+rVV10 gave after the learned potential's quench.", "known_error": "It was 4% from the measured density (root mean square) in 45 oxide glasses and dense films.", "caution": "Some of these results are doubtful; see the notes after them.", "g_per_cm3": 2.13, "notes_on_the_results": {"caution": ["In this cell, 10% of the volume lies over 2.2 Å from any atom, where another cell of this glass has 1%. Such holes can put the density, the conductivity and the dielectric constants far under a dense film's."]}}, "thermal_conductivity": {"method": "Calculated by the harmonic theory of Allen and Feldman, in r²SCAN+rVV10 without spin, by our plane-wave PAW DFT code. That relaxed the cell's atoms again at its volume, to 0.003 eV/Å, and found its force constants by perturbation theory, at 500 eV and Γ. They were interpolated to 4×4×4 wavevectors, with the long-ranged forces of the Born charges. A mode's diffusivity sums its couplings to the others by the heat flux, and we gave that sum's delta function a Gaussian's standard deviation of 1.5 meV, which is four spacings of the lower half of the modes. The modes have Bose–Einstein statistics, and the structure is frozen at every temperature. Anharmonicity, the long free paths of sound waves, any electrons' heat and a film's interfaces are left out.", "known_error": "It usually reads low, and it failed its check on films. For about 55 bulk oxide glasses at room temperature, it gave a median 0.8 of the measured value, and 0.65 to 1.1 for eight in ten. About a quarter of those were measured as diffusivities, which we multiplied by our own heat capacities. For 19 oxide and nitride films the median was 0.8 too, but that range was 0.5 to 1.6, and it predicted the changes between one laboratory's films no better than assuming none. In–Zn and In–Ga–Zn oxides read 0.45 to 0.75, and no oxide of Hf or Zr could be checked. Other temperatures are nearly unchecked, and the cold values can be much lower still, as Si₃N₄'s was at 100 K.", "at_300_k_w_per_m_k": 0.673, "along_x_y_and_z_at_300_k_w_per_m_k": [0.686, 0.7, 0.632], "by_temperature_w_per_m_k": {"100 K": 0.362, "150 K": 0.484, "200 K": 0.567, "250 K": 0.627, "300 K": 0.673, "400 K": 0.736, "500 K": 0.777, "600 K": 0.804}}, "dielectric_response": {"method": "Perturbation theory in r²SCAN+rVV10 by our DFT code, on a shifted 2×2×2 mesh, with the ions' part from the harmonic modes at Γ. One soft mode can dominate that part in a cell.", "known_error": "These weren't themselves checked against measurements. In 356 oxide cells both constants were a median 2% above those of a method in VASP, whose static constant erred by about 25% against measured oxides. That one was 1.6 to 1.8 times too high for five of nine films with much La or Zr, and only 0.4 to 0.6 of the four highest measured constants, those of Nb₂O₅, SrTa₂O₆, LaLuO₃ and a bismuth borate.", "electronic_dielectric_constant": 2.11, "static_dielectric_constant": 4.23, "mean_born_charges_e": {"Ca": 2.31, "O": -1.57, "P": 3.38, "Si": 3.12}}, "run_times": ["r²SCAN+rVV10 relaxation, perturbation theory with a field and Allen–Feldman sums in our DFT code (100 atoms): 918 s on 16 vCPUs (AMD EPYC)."]}